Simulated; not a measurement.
{"guest": "N", "face": "Pt(111)", "about": "N on the face and between the atoms under it. That bears on whether it gathers at the face of a growing film of Pt, or is buried in it.", "coverage": "5 N atoms in the cell, or 10.6 on each nm². One goes under the face while the others stay on their sites.", "method": "Plane-wave PAW DFT in VASP 6.6.1, with its usual datasets at 450 eV. rev-vdW-DF2 made the structures, from the proposals of the learned potential PET-MAD. RPBE, BEEF-vdW and r²SCAN+rVV10 are single points on those, with all lengths scaled to each one's own lattice. The face is an ideal one, in a small cell with no other defect, and energies are electronic unless they say otherwise. The slab is Pt42, 11.4 Å thick with its lowest 14 atoms held, in a cell of 0.47 nm² by 24.9 Å. Its k-mesh is 3×3 for structures and 5×5 for energies, which are extrapolated from a Gaussian smearing of 0.2 eV, and have a dipole correction. The slab's runs have no spin, and each state was tested for a magnet from one start in rev-vdW-DF2. Against rev-vdW-DF2's, lengths are +1.0% in RPBE, +1.1% in BEEF-vdW, -0.4% in r²SCAN+rVV10. A depth is measured from the surface that a ball of radius 4 Å traces as it rolls over the film's nuclei. An atom is on the face where that is negative, shallow down to 2.15 Å, and deep from there to 4.3 Å.", "search": "PET-MAD relaxed 64 layers on the lone atom's sites, and DFT 3 of them. The layer is the lowest whose atoms all stay apart and on the face. The atom that goes under is PET-MAD's most weakly bound, among those whose removal moves no other by over 0.9 Å, if there are any. PET-MAD relaxed 432 starts of that atom, on the face and under it, and found 64 minima that leave the other atoms on their sites. DFT relaxed the lowest few of each zone. A zone's state is the lowest that ended there. Any structure in which whole planes of the film had slid was set aside, even if lower, since these values are for the unfaulted film. PET-MAD then tried 96 bands between near minima, and 48 pushes of the atom. A top is the highest saddle that DFT converged on the lowest route that was found between two states, and was followed down on both sides. A route may begin at any site on the face whose depth is less than −0.8 Å, since moves along the face are taken to be easier. A lower state or route may exist, and a hop this near the face needn't have the bulk's barrier. Last, as a test, each buried state with a film atom over 0.6 Å off its clean site was shaken at random, by about 0.08 Å an atom, and relaxed again. One such shake can miss an unstable state.", "known_errors": ["Our check against measurements, mostly quoted ones, had only lone atoms in pure metals, with no halogen and only two on a lattice site. It added the interstitials' zero-point energies. For the deepest H's energy against the enthalpy of solution in the bulk, in 14 cases (H), rev-vdW-DF2 was off by a mean 0.11 eV (24% of their mean size), and by 21% in the changes between them, which met our mark. The first figure is 42% in RPBE, 52% in BEEF-vdW and 23% in r²SCAN+rVV10. For the face's state against the deepest, beside the enthalpy of segregation, in 15 cases (C, S, Si and H), rev-vdW-DF2 was off by a mean 0.29 eV (23% of their mean size), and by 56% in the changes between them, which missed our mark. The first figure is 25% in RPBE, 25% in BEEF-vdW and 30% in r²SCAN+rVV10. Those on a lattice site were off by 0.70 eV (50%) and 0.75 eV (79%), against measurements that we had marked beforehand as weak.", "For the barriers against measured ones, most of which are of diffusion in the bulk and were set beside the inner hop's, in 15 cases (C, H, N and O), rev-vdW-DF2 was off by a mean 0.24 eV (18% of their mean size), and by 34% in the changes between them, which missed our mark. The first figure is 17% in RPBE, 19% in BEEF-vdW and 19% in r²SCAN+rVV10.", "In random samples, the differences between a case's states and tops moved by a mean 0.01 eV (1% of their mean size) and at most 0.10 eV, in 174 cases, with two more k-points each way in rev-vdW-DF2. Lone atoms' formation energies then moved by a mean 0.01 eV (1% of their mean size) and at most 0.14 eV, in 171 cases. The Bader charges' grid wasn't tested.", "Our DFT code, a second code with its own datasets, differed on the energies between states and tops by a mean 0.02 eV (1% of their mean size) and at most 0.14 eV, in 122 cases, and in r²SCAN+rVV10 by a mean 0.02 eV (1% of their mean size) and at most 0.15 eV, in 122 cases. It didn't repeat the formation energies.", "On lattice sites, a larger slab moved those differences in rev-vdW-DF2 by a mean 0.11 eV (13% of their mean size) and at most 0.53 eV, in 18 cases, and the formation energies by a mean 0.09 eV (5% of their mean size) and at most 0.59 eV, in 20 cases.", "Between the atoms, a larger slab moved those differences in rev-vdW-DF2 by a mean 0.08 eV (4% of their mean size) and at most 0.37 eV, in 9 cases, and the formation energies by a mean 0.05 eV (4% of their mean size) and at most 0.20 eV, in 9 cases.", "With three times the starts, on the same potential, 1 of 119 states and 1 of 15 tops were new or over 0.05 eV lower."], "states": {"on the face": {"mean_formation_energy_eV": {"from": "NH3 less 3/2 H2, in the gas", "rev-vdW-DF2": 1.91, "RPBE": 2.23, "BEEF-vdW": 2.06, "r²SCAN+rVV10": 2.05, "range": "0.32 eV, 16% of their mean size", "signs": "agree"}, "in_rev-vdW-DF2": {"depth_Å": -1.43, "height_over_the_clean_face's_outermost_atoms_Å": 1.28, "nearest_neighbours_Å": {"Pt": [1.95, 1.99, 2.0]}, "nearest_other_guest_Å": 2.56, "bader_charge_e": -0.49, "largest_move_of_a_film_atom_Å": 0.48, "strain_energy_of_the_film_without_its_guests_on_the_structures_mesh_eV": 0.6, "wavenumbers_cm-1": "506 514 592", "it_and_its_neighbours_Å": "N 0.00 0.00 1.28; Pt 0.69 -1.63 0.46; Pt 1.10 1.14 0.08; Pt -1.54 0.12 0.00; N 2.68 0.79 1.23; N -1.96 1.65 1.22; N -0.67 -2.82 1.30; N 2.43 -1.98 1.32"}}, "shallow": {"energy_over_that_on_the_face_eV": {"rev-vdW-DF2": 0.19, "RPBE": 0.19, "BEEF-vdW": 0.16, "r²SCAN+rVV10": 0.11, "range": "0.08 eV, 49% of their mean size", "signs": "agree"}, "in_rev-vdW-DF2": {"depth_Å": 1.79, "height_over_the_clean_face's_outermost_atoms_Å": -1.47, "nearest_neighbours_Å": {"Pt": [1.93, 1.95, 1.95, 2.02]}, "nearest_other_guest_Å": 3.35, "bader_charge_e": -0.63, "largest_move_of_a_film_atom_Å": 0.77, "strain_energy_of_the_film_without_its_guests_on_the_structures_mesh_eV": 2.12, "wavenumbers_cm-1": "534 605 632", "it_and_its_neighbours_Å": "N 0.00 0.00 -1.47; Pt 0.59 -1.70 -2.17; Pt 1.16 1.32 -2.30; Pt -1.74 0.34 -2.28; Pt 0.00 0.08 0.55; N 1.96 2.37 1.35; N 1.33 -3.27 1.44; N -1.30 -1.07 1.48; N 1.77 -0.31 1.36"}}, "deep": {"energy_over_that_on_the_face_eV": {"rev-vdW-DF2": -0.43, "RPBE": -0.43, "BEEF-vdW": -0.48, "r²SCAN+rVV10": -0.59, "range": "0.16 eV, 33% of their mean size", "signs": "agree"}, "in_rev-vdW-DF2": {"depth_Å": 3.95, "height_over_the_clean_face's_outermost_atoms_Å": -3.76, "nearest_neighbours_Å": {"Pt": [1.94, 1.94, 1.94, 1.95]}, "nearest_other_guest_Å": 5.49, "bader_charge_e": -0.62, "largest_move_of_a_film_atom_Å": 0.78, "strain_energy_of_the_film_without_its_guests_on_the_structures_mesh_eV": 1.97, "wavenumbers_cm-1": "631 635 658", "it_and_its_neighbours_Å": "N 0.00 0.00 -3.76; Pt 1.15 1.35 -4.54; Pt 0.58 -1.67 -4.57; Pt -1.74 0.34 -4.56; Pt 0.01 0.01 -1.81; N -2.22 -2.40 1.35; N 0.82 -1.67 1.48; N -1.76 0.58 1.47; N 1.24 1.35 1.42"}}}, "barriers": {"rates": "By transition-state theory for one atom, at kT/h over the highest in free energy of the top and the two states, with no tunnelling or count of equivalent paths. Only that atom vibrates, harmonically and as in rev-vdW-DF2, with modes under 50 cm⁻¹ raised to that. At a top it has the two modes across its own motion.", "°C": [200, 300, 400], "from the face to the shallow state": {"route": "PET-MAD's route has 3 saddles, of which DFT tried the highest 3.", "inward": {"barrier_eV": {"rev-vdW-DF2": 1.56, "RPBE": 1.45, "BEEF-vdW": 1.45, "r²SCAN+rVV10": 1.64, "range": "0.19 eV, 12% of their mean size"}, "rev-vdW-DF2_zero_point_change_to_the_top_eV": -0.02, "rev-vdW-DF2_prefactor_at_300_°C_per_s": "7.4e+12", "log10_rate_constant_per_s": {"rev-vdW-DF2": [-3.6, -0.7, 1.3], "RPBE": [-2.4, 0.3, 2.2], "BEEF-vdW": [-2.4, 0.3, 2.2], "r²SCAN+rVV10": [-4.5, -1.4, 0.7], "range": [2.1, 1.7, 1.5]}}, "outward": {"barrier_eV": {"rev-vdW-DF2": 1.37, "RPBE": 1.27, "BEEF-vdW": 1.29, "r²SCAN+rVV10": 1.53, "range": "0.26 eV, 19% of their mean size"}, "rev-vdW-DF2_zero_point_change_to_the_top_eV": -0.03, "rev-vdW-DF2_prefactor_at_300_°C_per_s": "8.4e+12", "log10_rate_constant_per_s": {"rev-vdW-DF2": [-1.4, 1.1, 2.9], "RPBE": [-0.3, 2.0, 3.7], "BEEF-vdW": [-0.5, 1.9, 3.5], "r²SCAN+rVV10": [-3.1, -0.3, 1.7], "range": [2.8, 2.3, 2.0]}}, "top_in_rev-vdW-DF2": {"depth_Å": 0.24, "height_over_the_clean_face's_outermost_atoms_Å": 0.06, "nearest_neighbours_Å": {"Pt": [1.91, 1.91, 1.94]}, "nearest_other_guest_Å": 2.64, "bader_charge_e": -0.63, "largest_move_of_a_film_atom_Å": 1.36, "strain_energy_of_the_film_without_its_guests_on_the_structures_mesh_eV": 3.2, "wavenumbers_cm-1": "579 748", "it_and_its_neighbours_Å": "N 0.00 0.00 0.06; Pt 1.52 1.15 0.02; Pt -1.43 -0.24 1.31; Pt 0.84 -1.75 -0.06; N 2.12 -2.20 1.37; N -2.46 -1.85 1.80; N 2.88 1.04 1.40; N -1.69 1.64 1.25"}, "minima_on_its_two_sides_in_rev-vdW-DF2": {"outer": {"is": "on the face", "depth_Å": -1.43, "eV_against_the_top_on_the_structures_mesh": -1.56}, "inner": {"is": "shallow", "depth_Å": 0.54, "eV_against_the_top_on_the_structures_mesh": -0.14}}}, "from the shallow state to the deep state": {"route": "PET-MAD's route has 4 saddles, of which DFT tried the highest 4.", "inward": {"barrier_eV": {"rev-vdW-DF2": 1.15, "RPBE": 1.11, "BEEF-vdW": 1.1, "r²SCAN+rVV10": 1.23, "range": "0.13 eV, 11% of their mean size"}, "rev-vdW-DF2_zero_point_change_to_the_top_eV": -0.05, "rev-vdW-DF2_prefactor_at_300_°C_per_s": "1.1e+13", "log10_rate_constant_per_s": {"rev-vdW-DF2": [1.3, 3.4, 4.9], "RPBE": [1.7, 3.7, 5.2], "BEEF-vdW": [1.8, 3.8, 5.2], "r²SCAN+rVV10": [0.4, 2.6, 4.2], "range": [1.4, 1.2, 1.0]}}, "outward": {"barrier_eV": {"rev-vdW-DF2": 1.77, "RPBE": 1.72, "BEEF-vdW": 1.74, "r²SCAN+rVV10": 1.94, "range": "0.22 eV, 12% of their mean size"}, "rev-vdW-DF2_zero_point_change_to_the_top_eV": -0.06, "rev-vdW-DF2_prefactor_at_300_°C_per_s": "1.2e+13", "log10_rate_constant_per_s": {"rev-vdW-DF2": [-5.2, -2.0, 0.3], "RPBE": [-4.7, -1.5, 0.7], "BEEF-vdW": [-4.9, -1.7, 0.6], "r²SCAN+rVV10": [-7.0, -3.4, -0.9], "range": [2.3, 1.9, 1.6]}}, "top_in_rev-vdW-DF2": {"depth_Å": 1.28, "height_over_the_clean_face's_outermost_atoms_Å": -1.05, "nearest_neighbours_Å": {"Pt": [1.95, 2.0, 2.14, 2.14, 2.36]}, "nearest_other_guest_Å": 2.8, "bader_charge_e": -0.64, "largest_move_of_a_film_atom_Å": 1.11, "strain_energy_of_the_film_without_its_guests_on_the_structures_mesh_eV": 2.8, "wavenumbers_cm-1": "426 548", "it_and_its_neighbours_Å": "N 0.00 0.00 -1.05; Pt -0.70 1.27 -2.35; Pt 1.45 -0.71 -2.23; Pt -1.74 -0.30 0.16; Pt 0.94 0.75 0.73; Pt -1.20 -1.62 -2.27; N -0.90 -3.34 1.38; N 2.30 -2.61 1.56; N -0.42 -0.39 1.70; N 2.72 0.47 1.47"}, "minima_on_its_two_sides_in_rev-vdW-DF2": {"outer": {"is": "shallow", "depth_Å": 1.17, "eV_against_the_top_on_the_structures_mesh": -0.13}, "inner": {"is": "shallow", "depth_Å": 1.61, "eV_against_the_top_on_the_structures_mesh": -0.24}}}}, "doubts": ["Some of these results are doubtful; see the notes after them."], "notes_on_the_results": {"doubts": ["The state on the face isn't the lowest that was found. A structure with two guests bonded lies 3.73 eV lower, in rev-vdW-DF2 on the structures' mesh, and such structures weren't sought for themselves."]}, "run_times": ["rev-vdW-DF2 single points on a crystal at several volumes in VASP (1 atoms): 353 s on 16 vCPUs (Intel Xeon).", "RPBE single points on a crystal at several volumes in VASP (1 atoms): 21 s on 16 vCPUs (AMD EPYC).", "BEEF-vdW single points on a crystal at several volumes in VASP (1 atoms): 467 s on 16 vCPUs (AMD EPYC).", "r²SCAN+rVV10 single points on a crystal at several volumes in VASP (1 atoms): 132 s on 16 vCPUs (AMD EPYC).", "a search with the learned potential PET-MAD, 9 runs (42 to 47 atoms): 16 to 5,273 s each on 16 vCPUs (AMD EPYC, Intel Xeon).", "rev-vdW-DF2 relaxation of a slab in VASP, with the learned potential PET-MAD choosing the steps, 24 runs (42 to 47 atoms): 321 to 940 s each on 16 vCPUs (AMD EPYC, Intel Xeon).", "rev-vdW-DF2 single point on a slab in VASP, with Bader's charges by critic2, 8 runs (42 to 47 atoms): 383 to 692 s each on 16 vCPUs (AMD EPYC, Intel Xeon).", "RPBE, BEEF-vdW and r²SCAN+rVV10 single points on a slab in VASP, 6 runs (42 to 47 atoms): 2,287 to 3,769 s each on 16 vCPUs (AMD EPYC, Intel Xeon).", "rev-vdW-DF2 test for spin in VASP (42 atoms): 726 s on 16 vCPUs (Intel Xeon).", "rev-vdW-DF2 test for spin, force constants of a guest, and single point without it in VASP, 5 runs (47 atoms): 1,676 to 3,051 s each on 16 vCPUs (AMD EPYC, Intel Xeon).", "rev-vdW-DF2 search for a saddle in VASP, with the learned potential PET-MAD choosing the steps, 7 runs (47 atoms): 705 to 1,118 s each on 16 vCPUs (AMD EPYC, Intel Xeon).", "rev-vdW-DF2 band between two minima in VASP, with the learned potential PET-MAD choosing the steps, 3 runs (47 atoms): 4,838 to 15,220 s each on 32 vCPUs (AMD EPYC).", "rev-vdW-DF2 relaxations from a saddle's two sides in VASP, with the learned potential PET-MAD choosing the steps, 2 runs (47 atoms): 1,491 to 2,164 s each on 16 vCPUs (AMD EPYC).", "rev-vdW-DF2 relaxation of a molecule, and its single points in four functionals, in VASP, 2 runs (2 to 4 atoms): 132 to 197 s each on 16 vCPUs (AMD EPYC, Intel Xeon)."]}